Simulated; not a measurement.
{"formula": "Rb2Ce2VSe6", "space_group": "C2/m", "property": "a calculation that gave no result", "of": {"calculation": "a fit to the energies of spin orders", "settings": {"transition": "Curie"}}, "method": {"name": "a fit to the energies of spin orders, for the crystal as relaxed in r²SCAN+rVV10", "program": "The DFT code for the ground state"}, "notes": ["The remaining notes are on the crystal's structure and ground state.", "r²SCAN leaves the 4f electron of trivalent Ce at the Fermi level, which can make an insulator a metal. A partly filled 4f shell has several states in r²SCAN, and a calculation can end in one that is up to 0.1 eV per atom above the lowest.", "Beside the open 4f shell of trivalent Ce, Eu or Yb, the gap in r²SCAN+rVV10 usually opens at the 4f levels, and was 4 to 8 times too narrow in our tests on five oxides.", "r²SCAN+rVV10 can choose the wrong magnetic order, or give one to a crystal that really has none."], "caution": "The crystal's structure or ground state is in some doubt; see the notes after the results.", "structure": {"cell": {"a": 7.057, "b": 12.056, "c": 8.444, "beta": 106.65}, "sites": [["Rb", "4g", 0, 0.1718, 0], ["Ce", "4h", 0, 0.3329, 0.5], ["V", "2c", 0, 0, 0.5], ["Se", "4i", 0.2457, 0, 0.3101], ["Se", "8j", 0.2237, 0.1556, 0.6916]], "relaxed_in": "r²SCAN+rVV10", "starting_structure": "a calculated one from the Alexandria database"}, "ground_state": {"method": "r²SCAN+rVV10", "program": "dft", "energy_above_hull_meV_per_atom": 89, "magnetic_order": "ferromagnetic", "kind_of_order_is_decided_in_this_method": false}, "notes_on_the_results": {"notes": ["The calculation in r²SCAN+rVV10 gave no ordering temperature. The couplings were to be fitted to the energies of collinear orders. 15 runs were made, in cells of up to 22 atoms, of which 8 are left out, for moments that changed their sizes or directions. The k-meshes have 30 to 63 points. That leaves too few to fix the couplings, so there are no values. Spins that turn over or change size with their order don't follow a Heisenberg model.", "The remaining notes are on the crystal's structure and ground state.", "The magnetic order is undecided, since the lowest states are too close to rank with confidence."]}, "run_times": {"this_calculation": ["r²SCAN+rVV10 single point, 15 runs (spin-polarised): from 12 s (11 atoms, 63 k-points) to 35 s (22 atoms, 30 k-points) on 16 vCPUs (Intel Xeon), summing to 6.2 min."]}}